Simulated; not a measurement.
{"defect": "a dangling bond on N, backed by three Ga", "passivant": "H", "place": "1.1 Å into the GaN from interface 2, the N face, (000-1), of GaN under Si₃N₄", "stack": "Si₃N₄ on the polar faces of GaN", "series": ["one dangling bond's passivants (at H164, a dangling bond on N, backed by three Ga) in a stack of Si₃N₄ on the polar faces of GaN, by the passivant", "H on the dangling bonds in a stack of Si₃N₄ on the polar faces of GaN", "H, at the dangling bond that H164 leaves in a stack of Si₃N₄ on the polar faces of Al₀.₂₅Ga₀.₇₅N, and in stacks of the same bonding, by the channel's share of Al"], "model": "The clean cell has 292 atoms and is 11.5 × 11.5 Å in the plane. It repeats 12 Å of GaN and 11 Å of amorphous Si₃N₄, with no vacuum. In the plane the GaN has r²SCAN's lattice constant (a = 3.184 Å). The film is one small network of about 3.0 g/cm³, which stands in for the glass. 10% of its atoms are H, which its band edges and permittivity leave out. Interface 1 has 13 Ga–N bonds to the film. Interface 2 has seven N–Si bonds to the film, with three threefold N atoms left unbonded to it. Both faces' bonding was chosen by counting electrons, to fill every bond and to offset the crystal's polarisation. In r²SCAN the highest filled level, which lies mostly on N in the film, is 0.4 eV over the channel's valence edge. The cell has one twofold N atom, five fourfold N atoms and one fivefold Si atom. The cell is one of 48 networks that were annealed by switching bonds under a model of springs, with 21 H atoms on chosen sorts of site. The learned potential PET-MAD relaxed the lowest, and r²SCAN chose among eight for a low energy, a clean gap, a small field in the channel and a usual density. The cell was aged until 47 anneals and pushes with PET-MAD proposed nothing that r²SCAN put 0.01 eV lower. r²SCAN then relaxed its atoms and its period. A real interface has many local structures, and this is only one.", "method": "Plane-wave PAW DFT in our DFT code, with waves that fade out about a cutoff of 510 eV and end at 561, the one k-point (¼, ¼, ¼) and 0.01 eV of Gaussian smearing. The meta-GGA r²SCAN and the screened hybrid HSE06 each relaxed all the atoms, at a fixed lattice. The learned potential PET-MAD, which knows no charge, relaxed 12 starts of the bare defect and 13 with the passivant, and proposed their forms. Rough neutral single points, and then the relaxed states' orbitals, suggested which charges could be stable with the Fermi level between about 0.0 and 4.7 eV on HSE06's scale below. No charge past ±4 was tried, nor past ±2 in a cell that differs from the clean one only by an O atom or an added H. r²SCAN relaxed the likeliest forms, and any that were built by rule, with the charge +3, +2, +1, 0 or −1 when bare and +4 or 0 with the passivant. In each charge that the passivated one held, it also relaxed any new form among the lowest two that another learned potential found from those forms and 32 or more distortions. HSE06 relaxed the lowest of them, and further starts. Each charge's lowest state was then solved again with a free spin and a search for lower electronic states. A charge counts only if it stays at the defect, and its periodic images are removed by this study's own solution of Komsa and Pasquarello's model for layered dielectrics. The single points are only of the charges that HSE06 holds. So small a cell can't show a shallow level. A layer's band edges are calculated apart, in the same functional on a k-mesh, and lined up by the potential at its inner atoms. They are the bulk material's, and lack a thin layer's confinement, though a monolayer's are those of the lone sheet. A crystal's have r²SCAN's shift from spin–orbit coupling, which nothing else has, and a glass's lie in the tails of its bands. No energy has vibrations or temperature.", "known_errors": "Against 10 measured activation energies of H₂'s reaction with dangling bonds and of the H's loss, with zero-point terms, HSE06 was 0.35 eV off on average (16% of their size). That missed our marks, but beat predicting no change between like cases. The others' mean misses were: HISS 0.36 eV (17%), r²SCAN 0.39 eV (18%). At the Si and Ge of a channel, its barriers counted from H₂ in the gas were on average 0.33 eV too low (21%), and its energies to free an H atom 0.48 eV too high (18%). Some of the measured barriers count from H₂ dissolved in the oxide, which could move that first error by 0.1 eV (6%) either way. Those are all in Si, SiGe, SiC or SiO₂, and no other material's, passivant's or step's energy was checked. r²SCAN's anharmonic X–H stretches were on average 2.6% from 12 measured ones, some of them on free surfaces. That failed our check, as it did no better between like cases than predicting no change. Against 10 measured levels of dangling bonds at Si and SiC under SiO₂, HSE06 was 0.58 eV off on average (28% of the gap). That failed our check, as it did no better between like cases than predicting no change. On Si its +1/0 levels were on average 0.31 eV too low (28%), and its 0/−1 levels 0.13 eV too high (12%). On SiC those of a C adatom over a second-layer C, which may not be the measured centre, were 2.01 eV too high (62%). On the hollow site, which was tried afterwards, its +1/0 level was 0.43 eV too low (13%), and its 0/−1 level 0.92 eV too high (28%). Against 46 measured levels of main-group defects in bulk crystals, placed in the middle of such stacks' channels, HSE06 gave a value for 43, and was 0.13 eV off on average (7% of the gap). That missed our marks, but beat predicting no change between like cases. Against 24 measured levels of transition metals placed likewise, HSE06 was 0.18 eV off on average (13% of the gap). That passed our check. Against 9 measured levels in insulators, which are less surely assigned, HSE06 gave a value for 7, and was 0.54 eV off on average (8% of the insulator's calculated gap), mostly too low. That missed our marks, but beat predicting no change between like cases. Against 36 measured valence offsets at insulators, HSE06 was 0.73 eV off on average (36% of their size), mostly too low. That missed our marks, but beat predicting no change between like cases. HSE06's isotropic hyperfine couplings were a median of 22% from 9 measured ones. That missed our marks, but beat predicting no change between like cases. This stack's HSE06 barrier for holes from amorphous Si₃N₄ into GaN, at its (0001) face, is 0.10 eV (23%) over the median of 4 laboratories' measurements, which span 1.6 eV. This stack's HSE06 barrier for holes from GaN into amorphous Si₃N₄, at its (000-1) face, is 0.51 eV (11% of the latter layer's calculated gap) under the median of 2 laboratories' measurements. At the nitride's K centre (a dangling bond on Si with three N behind it), HSE06 had the neutral's spin on that Si, as measured, at 6 of 6 sites, and the measured negative U at 2 of 6 sites (with no value at 1). The mean of its two levels was 1.22 eV too low (27% of the gap). This is no independent check. A 4×4 k-mesh moved r²SCAN's formation energies of seven defects by up to 0.03 eV (about 1%) in a stack on Si that is 12 Å wide, and a Si vacancy's by 0.18 eV (about 5%) in one of 11 Å. The search for forms had one round unless the method says two, and it can miss a lower one, above all in a glass. After one round, a harder search put some charge over 0.1 eV lower in r²SCAN in 18 of 70 random defects, by 0.55 eV on average (19% of those formation energies) and up to 1.3. After two, a third round did so in 8 of 50 others, by 0.47 eV on average (23% of those formation energies) and up to 1.0. A state with fewer than two unpaired electrons had our DFT code's light search for lower electronic states, and its standard one lowered none of 180 such states. In 139 defects, VASP's r²SCAN levels on the same structures differed by 0.02 eV on average (0.8% of the first layer's HSE06 gap). In 73 cases drawn at random, a wider search from another seed found a passivated form over 0.1 eV lower in r²SCAN for 21, by up to 3.44 eV (74% of its binding energy). In 69 cases, VASP's r²SCAN binding energy on the same structures differed by 0.03 eV on average (0.5%).", "notes": ["The passivated site is the clean stack's own, which was built round this H.", "In each charge the search preferred forms in which the passivant stays as a cap on that atom. One with other bonds can be lower.", "The lone interstitial: In HSE06's charge +1 it brings the new bonds N5–Ga50 and N65–H293.", "In HSE06 the valence band of amorphous Si₃N₄ reaches into the gap of GaN, to 0.28 eV, so a level or a Fermi level under that lies in that band.", "With the passivant: Other charges were tried only in r²SCAN, which gave none that HSE06 took up. This cell can't show a shallow level."], "conventions": "Edges, levels and orbitals count from each functional's own valence edge of GaN, where that layer comes nearest to the bare defect, though a lone interstitial inside that layer counts from the edge at its own place. A built-in field makes that edge vary with depth, which moves any energy that changes the charge. A binding energy is what it takes to remove the passivant, and a reaction energy is negative where passivation gives energy off. An energy at an edge or at mid-gap has the Fermi level there in GaN, and each defect in its lowest held charge. Atoms keep their numbers in the clean stack, added ones follow those, and z runs across the layers. Each near atom is at its periodic image nearest the defect, so a bond may cross the cell's edge. An IAO charge is an atom's charge in our DFT code's intrinsic atomic orbitals.", "band_edges_eV": {"HSE06": {"GaN": {"valence": 0.0, "conduction": 3.21}, "amorphous Si₃N₄": {"valence": 0.28, "conduction": 4.72}}, "HISS": {"GaN": {"valence": 0.0, "conduction": 4.06}, "amorphous Si₃N₄": {"valence": 0.21, "conduction": 5.49}}, "TASK": {"GaN": {"valence": 0.0, "conduction": 3.11}, "amorphous Si₃N₄": {"valence": 0.36, "conduction": 4.87}}, "r²SCAN": {"GaN": {"valence": 0.0, "conduction": 2.36}, "amorphous Si₃N₄": {"valence": 0.37, "conduction": 3.92}}, "G₀W₀ from HSE06, in the bulk crystal, on HSE06's scale, with no like correction to the defect's levels": {"known_error": "G₀W₀'s edges aren't shown to be better than the hybrids'. It has no vertex terms or vibrations, its gap of Si is 1.41 eV, or 26% over the 1.12 measured at room temperature, and a start from r²SCAN made seven crystals' gaps 6 to 15% narrower.", "GaN": {"valence": -0.8, "conduction": 3.11}}}, "binding_energy_eV": {"against a free H atom": {"with both in charge 0": {"HSE06": 4.89, "HISS": 4.91, "r²SCAN": 4.83}, "at the valence edge": {"HSE06": 4.89, "HISS": 4.91, "r²SCAN": 4.83}, "at mid-gap": {"HSE06": 4.7, "HISS": 4.75, "r²SCAN": 4.54}, "at the conduction edge": {"HSE06": 3.09, "HISS": 2.72, "r²SCAN": 3.36}}, "against interstitial H, as found at one place 4.9 Å into the GaN": {"at the valence edge, where HSE06 gives that the charge +1": {"HSE06": 1.18, "r²SCAN": 1.69}, "at mid-gap, where HSE06 gives that the charge +1": {"HSE06": 2.59, "r²SCAN": 2.59}, "at the conduction edge, where HSE06 gives that the charge +1": {"HSE06": 2.59, "r²SCAN": 2.59}}}, "reaction_energy_at_mid-gap_eV": {"exchanging atoms with H₂ molecules": {"HSE06": -2.43, "HISS": -2.48, "r²SCAN": -2.21}}, "effect on the gap of GaN": {"bare, it has a deep level in the gap; with the passivant, it is neutral across the gap": ["HSE06", "HISS", "r²SCAN"]}, "lowest_held_charges_as_the_Fermi_level_rises_through_that_gap": {"bare": {"HSE06": ["0", "−1"], "HISS": ["0", "−1"], "TASK": ["0", "−1"], "r²SCAN": ["0", "−1"]}, "passivated": {"HSE06": ["0"], "HISS": ["0"], "r²SCAN": ["0"]}}, "charge_transition_levels_eV": {"bare": {"0/−1": {"HSE06": 1.41, "HISS": 1.87, "TASK": 0.88, "r²SCAN": 0.9}}, "passivated": "No deep level was found."}, "agreement_of_the_functionals": {"spread_of_the_binding_energy_at_mid-gap": "0.21 eV, or 4% of HSE06's binding energy", "all_give_the_reaction_with_the_elements_one_sign": true, "all_give_one_effect_on_the_gap": true}, "bare_at_mid-gap_in_HSE06": [{"charge": "−1", "net_spin_moment_mu_B": 0, "atoms": [{"atom": "N6", "bonds_angstrom": {"Ga24": 1.843, "Ga21": 1.85, "Ga22": 1.857}, "bond_angles_degrees": [109.1, 111.9, 117.5], "iao_charge": -0.93, "iao_charge_in_the_clean_stack": -0.84}], "largest_move_of_a_host_atom_angstrom": {"within 5 Å": 0.1, "beyond": 0.03}, "localised_orbitals": [{"eV": 0.93, "spin": "both", "filling": 1.0, "share_on_the_near_atoms": 0.88, "largest_shares": {"N6": 0.6}}], "included_correction_for_periodic_images_eV": 0.11}], "passivated_in_HSE06": [{"charge": "0", "net_spin_moment_mu_B": 0, "atoms": [{"atom": "N6", "bonds_angstrom": {"H164": 1.021, "Ga24": 1.931, "Ga21": 1.942, "Ga22": 1.956}, "bond_angles_degrees": [106.5, 106.9, 108.7, 108.8, 110.4, 115.2], "iao_charge": -0.84, "iao_charge_in_the_clean_stack": -0.84}, {"atom": "H164", "bonds_angstrom": {"N6": 1.021}, "iao_charge": 0.31, "iao_charge_in_the_clean_stack": 0.31}], "distances_across_the_defect_angstrom": {"N6–H164": 1.02}, "largest_move_of_a_host_atom_angstrom": {"within 5 Å": 0.0, "beyond": 0.0}, "included_correction_for_periodic_images_eV": 0.0, "near_atoms_angstrom": {"N6": [-0.03, 0.0, 0.51], "H164": [0.03, 0.0, -0.51], "Ga24": [1.72, 0.48, 1.17], "Ga21": [-0.41, -1.83, 1.04], "Ga22": [-1.35, 1.32, 1.07], "N12": [2.11, 2.23, 0.45], "N3": [-2.16, -2.23, 0.21], "N256": [1.24, 1.25, -2.59], "N11": [3.07, -0.78, 0.57], "H163": [3.11, -0.73, -0.44], "N175": [-1.2, -1.28, -2.71], "N1": [-0.95, 3.04, 0.53], "N15": [-3.13, 0.78, 0.46], "H176": [-1.75, -0.42, -2.76], "Si196": [2.15, 2.19, -1.3], "N36": [-0.5, -1.77, 3.03], "N39": [1.72, 0.51, 3.09], "N37": [-1.38, 1.26, 3.04], "Ga51": [-0.07, 0.0, 3.7]}}], "hydrogen's_vibrations_in_r²SCAN": {"charge": "0", "stretches_with_only_that_bond's_atoms_moving_per_cm": [{"bond": "N6–H164", "length_angstrom": 1.024, "with_H": {"harmonic": 3389, "anharmonic_fundamental": 3232}, "with_D": {"harmonic": 2476, "anharmonic_fundamental": 2392}}], "harmonic_modes_of_its_H_with_all_other_atoms_held_per_cm": [940, 973, 3282], "their_zero_point_energy_eV": {"H": 0.322, "D": 0.228}}, "higher_forms_with_the_passivant": {"charge 0": {"r²SCAN": [{"eV_higher": 0.31, "net_spin_moment_mu_B": 0}]}}, "charges_tried_and_not_held_with_the_passivant": {"r²SCAN": {"+4": "a hole lay in the stack's own filled states, wholly or in part"}}, "run_times": ["r²SCAN relaxation in our DFT code, 32 runs (291 to 293 atoms): 60 to 1,423 s each on 16 vCPUs (AMD EPYC, Intel Xeon).", "search of the defect's forms with the learned potential PET-MAD, 4 runs (291 to 293 atoms): 213 to 725 s each on 16 vCPUs (AMD EPYC, Intel Xeon).", "r²SCAN single point with a search for lower states in our DFT code, 6 runs (291 to 293 atoms): 124 to 408 s each on 16 vCPUs (AMD EPYC, Intel Xeon).", "r²SCAN rough single points on the proposed forms in our DFT code, 11 runs (291 to 293 atoms): 44 to 339 s each on 16 vCPUs (AMD EPYC, AMD EPYC 9755, AMD EPYC 9R45, Intel Xeon).", "HSE06 relaxation in our DFT code, 2 runs (292 atoms): 520 to 703 s each on 16 vCPUs (AMD EPYC, Intel Xeon).", "HSE06 single point with a search for lower states in our DFT code, 2 runs (292 atoms): 599 to 761 s each on 32 vCPUs (AMD EPYC).", "HSE06 relaxation in our DFT code, 6 runs (291 to 293 atoms): 17 to 37 s each on one H100.", "HSE06 single point with a search for lower states in our DFT code, 5 runs (291 to 293 atoms): 38 to 51 s each on one H100.", "HISS single point with a search for lower states in our DFT code, 3 runs (291 to 292 atoms): 55 to 103 s each on one H100.", "HISS single point with a search for lower states in our DFT code (292 atoms): 620 s on 32 vCPUs (AMD EPYC).", "TASK single point with a search for lower states in our DFT code, 2 runs (291 atoms): 18 to 19 s each on one H100.", "TASK single point with a search for lower states in our DFT code (292 atoms): 135 s on 16 vCPUs (AMD EPYC).", "relaxations with a learned potential, and not DFT, 7 runs (292 to 293 atoms): 7 to 16 s each on one shared H100.", "r²SCAN single point with a search for lower states in our DFT code (292 atoms): 29 s on one H100.", "r²SCAN displacements of hydrogen in our DFT code (292 atoms): 515 s on 16 vCPUs (AMD EPYC).", "r²SCAN relaxation in our DFT code, 9 runs (293 atoms): 12 to 22 s each on one H100."]}